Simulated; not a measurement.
{"formula": "Ba2InOsO6", "space_group": "Fm-3m", "property": "Mössbauer parameters", "of": {"nucleus": "189Os"}, "method": {"name": "r²SCAN", "program": "dft", "known_error": "These runs use the DFT code's usual PAW data, as the ground state did."}, "notes": ["The parameters are for atoms at rest. Velocities are for the γ ray of 36.2 keV. The coupling is eQVzz, for the ground level's tabulated quadrupole moment Q of +860 mb (Stone, IAEA, INDC(NDS)-0833, 2021).", "The hyperfine field rests on the calculated magnetic order, leaves out its orbital and dipolar parts, which can be as large, and isn't given as a value. It has hardly been tested at this nucleus, and may be several times off.", "The isomer shift is against a source of ¹⁸⁹Ir, from the density at the nucleus by a straight line that is fitted to the measured shifts of 5 sites. So few sites, none of them in an alloy, make the known error itself unsure, and three of them are complex ions, which we calculated in salts of our own choice. We haven't compared this nucleus's calculated couplings with measured ones.", "Spin–orbit coupling is left out, which can move the gradients at and beside In and Os. In our tests it moved some heavy elements' by next to nothing, and Bi's in Bi₂Se₃ by over half.", "The gradients are those of the magnetic state, whose order, uneven filling of the orbitals or slight distortion can give a site a gradient or an asymmetry that the structure's symmetry forbids.", "The gradient at Os depends on how its open d shell is filled, which spin–orbit coupling, left out here, can change. In our tests on four salts of Fe with nearly degenerate d orbitals, the splittings were mostly 1.6 to 3 times too large.", "The remaining notes are on the crystal's structure and ground state.", "The magnetic orders were compared without spin–orbit coupling, which is strong on Os, and can change which is lowest.", "r²SCAN can choose the wrong magnetic order, or give one to a crystal that really has none."], "caution": "The crystal's structure or ground state is in some doubt; see the notes after the results.", "values": {"sites": {"Os": {"isomer_shift_mm_per_s": 0.1, "quadrupole_coupling_mm_per_s": 0.02, "Vzz_1e21_V_per_m2": 0.025, "asymmetry": 0, "Vzz_axis": "along ⟨100⟩ (towards a neighbouring O)", "contact_hyperfine_field_T": null}}}, "structure": {"cell": {"a": 8.237}, "sites": [["Ba", "8c", 0.25, 0.25, 0.25], ["In", "4a", 0, 0, 0], ["Os", "4b", 0.5, 0.5, 0.5], ["O", "24e", 0.2608, 0, 0]], "relaxed_in": "r²SCAN", "starting_structure": "a calculated one from the Materials Cloud three-dimensional crystals database, as copied in the data set Massive Atomic Diversity"}, "ground_state": {"method": "r²SCAN", "program": "dft", "energy_above_hull_meV_per_atom": 0, "magnetic_order": "antiferromagnetic"}, "notes_on_the_results": {"notes": ["At Os the calculation gives a contact hyperfine field of size 106.9 T.", "By Löwdin's projections in the DFT code, Os's d orbitals hold 5.72 electrons, and dxy + dx²−y² − (dxz + dyz)/2 − dz² is 0.00, with z along the axis of Vzz. These counts move charge from anions to cations, so they compare only between sites with like neighbours, and to about 0.03 electron. A positive imbalance makes Vzz more positive, but uneven p orbitals, which aren't counted, often outweigh it.", "The structure's symmetry would allow no gradient at Os, but the magnetic order, or a distortion too slight to be shown, breaks that symmetry.", "The remaining notes are on the crystal's structure and ground state.", "Without a U, the gap in r²SCAN of a compound with moments on an open d shell can be several times too narrow."]}, "run_times": {"this_property": ["r²SCAN single point with electric field gradients (20 atoms, 150 k-points, spin-polarised): 65 s on 4 vCPUs (Intel Xeon).", "r²SCAN single point (20 atoms, 150 k-points, spin-polarised): 21 s on 16 vCPUs (AMD EPYC).", "Together these used 9.9 vCPU-minutes."]}}